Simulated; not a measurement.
{"material": "Rh₂Si on N-terminated diamond(001)", "family": "contacts to diamond", "design": {"semiconductor": "diamond", "face": "(001)", "contact": "Rh2Si", "termination": "N"}, "name": "Rh₂Si on N-terminated diamond(001)", "semiconductor": "diamond", "semiconductor_face": "(001)", "contact": "Rh2Si", "contact_structure": "Co₂Si type", "contact_space_group": "Pnma", "spin": "none, so any magnetic order is left out", "terminating_element": "N", "segregated_element": null, "method": "Periodic cells of alternating semiconductor and contact, each with two interfaces and its own orientation of the contact, which takes the strain. The learned potential PET-MAD chose each cell's endings and arrangement. Our DFT code then relaxed all but the semiconductor's middle in r²SCAN (PAW, 480 eV). A barrier joins r²SCAN's Fermi level to the bulk's HSE06 band edges through the electrostatic potential in that middle, with spin–orbit coupling in the valence edge. It and the interface energy are means of the cell's two interfaces. The interface energy is against the bulk semiconductor and the strained contact, whose strain energy is the learned potential's, at the chemical potentials given, which are in the middle of any range that is left free, and against the pure element for any added atoms. That with no reservoir has each cell at the potentials that favour it least, of those that the two crystals allow. A relaxation has settled once its forces are under 0.12 eV/Å and the next step promises under 0.03 eV, or once they are under 0.35 eV/Å and two steps have gained under 0.03 eV.", "check_against_measurements": {"summary": "This method failed its comparison with measurements on such contacts. Against published hole barriers of 38 contacts on bare or terminated diamond, it was 0.62 eV off (root mean square), and 0.31 eV too high on average. The difference between two contacts or terminations was 0.66 eV off, which ties with the 0.67 eV of predicting none. Compounds and interface energies are unchecked. That comparison came before terminated faces were made to keep their order, and a rerun of most of those cases was no better. The calculated gap is 5.30 eV, against a measured 5.47 (as quoted by Baumann and Nemanich, Journal of Applied Physics 83, 2072, 1998). So these values are this method's, and aren't known to be a real contact's.", "properties": {}}, "notes": ["with one cell, the barrier is that of the arrangement found, and another search could give a different one", "every interface is clean and at 0 K; the search lets the outer 3 to 4 Å of each crystal mix, which for a reactive metal can take up most or all of the contact, as that may be only 11 Å thick", "the search is short and can miss the lowest arrangement, and the barriers have no image lowering or band bending", "the k-mesh is shifted to leave out the zone's centre, so states at a band's very edge aren't sampled; a negative barrier means that the Fermi level lies in the band, and its size is rough", "VASP supplied the band edges' small steps from the k-mesh to the true extrema, and the spin–orbit shift", "each face has one terminating atom for each of its outer atoms, and the search favoured arrangements that keep that layer on it under the contact"], "electron_barrier_eV": 3.26, "hole_barrier_eV": 2.04, "hse06_band_gap_eV": 5.3, "interface_energy_J_per_m2": 3.59, "interface_energy_with_no_reservoir_J_per_m2": 4.22, "values_are": "means over the cells", "cells_without_a_result": 0, "barrier_standard_error_eV": 0.17, "barrier_standard_error_is": "from the 0.17 eV by which such a contact's cells usually scatter", "chemical_potentials_against_the_elements_eV": {"C": 0.0, "Rh": -0.56, "Si": -1.12}, "cells": [{"contact_face": "(100)", "contact_strains_percent": [2.6, -3.7], "area_angstrom2": 57.1, "formula": "C162N18Rh32Si20", "electron_barrier_eV": 3.26, "hole_barrier_eV": 2.04, "interface_energy_J_per_m2": 3.59, "k_mesh": [4, 4, 1], "largest_force_eV_per_angstrom": 0.279, "relaxation_settled": true, "thickest_mixed_layer_angstrom": 0.0, "contact_atoms": 52, "contact_atoms_over_3.6_angstrom_from_the_semiconductors": 40, "structure_from_the_learned_potential": {"lattice_angstrom": [[7.553, 0.0, 0.0], [0.0, 7.553, 0.0], [1.248, 0.694, 31.082]], "species": ["Si", "Si", "Si", "Si", "Rh", "Rh", "Rh", "Rh", "Rh", "Rh", "Rh", "Rh", "Si", "Si", "Si", "Si", "N", "N", "N", "N", "N", "N", "N", "N", "N", "C", "C", "C", "C", "C", "C", "C", "C", "C", "C", "C", "C", "C", "C", "C", "C", "C", "C", "C", "C", "C", "C", "C", "C", "C", "C", "C", "C", "C", "C", "C", "C", "C", "C", "C", "C", "C", "C", "C", "C", "C", "C", "C", "C", "C", "C", "C", "C", "C", "C", "C", "C", "C", "C", "C", "C", "C", "C", "C", "C", "C", "C", "C", "C", "C", "C", "C", "C", "C", "C", "C", "C", "C", "C", "C", "C", "C", "C", "C", "C", "C", "C", "C", "C", "C", "C", "C", "C", "C", "C", "C", "C", "C", "C", "C", "C", "C", "C", "C", "C", "C", "C", "C", "C", "C", "C", "C", "C", "C", "C", "C", "C", "C", "C", "C", "C", "C", "C", "C", "C", "C", "C", "C", "C", "C", "C", "C", "C", "C", "C", "C", "C", "C", "C", "C", "C", "C", "C", "C", "C", "C", "C", "C", "C", "C", "C", "C", "C", "C", "C", "C", "C", "C", "C", "C", "C", "C", "C", "C", "C", "C", "C", "N", "N", "N", "N", "N", "N", "N", "N", "N", "Si", "Si", "Si", "Si", "Rh", "Rh", "Rh", "Rh", "Rh", "Rh", "Rh", "Rh", "Si", "Si", "Si", "Si", "Rh", "Rh", "Rh", "Rh", "Rh", "Rh", "Rh", "Rh", "Si", "Si", "Si", "Si", "Rh", "Rh", "Rh", "Rh", "Rh", "Rh", "Rh", "Rh"], "cartesian_positions_angstrom": [[4.974, 5.041, -12.421], [4.916, 1.26, -12.311], [1.093, 6.954, -12.019], [1.108, 3.134, -12.01], [7.305, 1.272, -11.181], [7.21, 5.041, -11.223], [2.84, 5.033, -11.116], [2.712, 1.271, -11.058], [5.055, 3.191, -11.005], [5.058, 6.885, -10.999], [1.238, 6.655, -9.612], [1.235, 3.43, -9.609], [3.59, 3.532, -9.309], [3.59, 6.542, -9.309], [6.478, 6.525, -9.288], [6.474, 3.543, -9.291], [1.257, 5.043, -8.087], [6.302, 5.036, -8.058], [3.77, 5.036, -8.062], [1.252, 0.143, -7.912], [1.245, 2.381, -7.92], [3.756, 0.038, -7.919], [3.756, 2.493, -7.911], [6.298, 2.5, -7.902], [6.303, 0.027, -7.909], [2.497, 5.036, -7.186], [5.032, 5.038, -7.167], [0.02, 5.039, -7.186], [5.028, 2.502, -7.113], [5.029, 0.02, -7.12], [2.514, 0.031, -7.099], [2.504, 2.484, -7.108], [-0.008, 0.032, -7.099], [7.546, 2.478, -7.101], [5.038, 3.779, -6.248], [0.006, 3.778, -6.252], [5.032, 6.297, -6.247], [2.502, 3.777, -6.25], [2.501, 6.289, -6.243], [0.014, 6.29, -6.245], [5.024, 1.26, -6.209], [2.521, 1.259, -6.187], [7.539, 1.254, -6.187], [1.254, 3.787, -5.351], [3.772, 3.791, -5.359], [6.297, 6.288, -5.357], [6.296, 3.782, -5.354], [3.771, 6.29, -5.351], [1.256, 6.287, -5.343], [6.282, 1.259, -5.324], [3.775, 1.263, -5.316], [1.25, 1.261, -5.316], [3.771, 5.037, -4.454], [6.296, 5.034, -4.458], [6.294, 2.522, -4.449], [1.256, 2.527, -4.446], [1.264, 5.034, -4.452], [3.78, -0.0, -4.446], [3.78, 2.53, -4.451], [1.26, 7.551, -4.442], [6.291, 7.549, -4.449], [0.0, 0.0, -3.561], [0.0, 2.518, -3.561], [0.0, 5.036, -3.561], [2.518, 0.0, -3.561], [2.518, 2.518, -3.561], [2.518, 5.036, -3.561], [5.036, 0.0, -3.561], [5.036, 2.518, -3.561], [5.036, 5.036, -3.561], [0.0, 1.259, -2.67], [0.0, 3.777, -2.67], [0.0, 6.294, -2.67], [2.518, 1.259, -2.67], [2.518, 3.777, -2.67], [2.518, 6.294, -2.67], [5.036, 1.259, -2.67], [5.036, 3.777, -2.67], [5.036, 6.294, -2.67], [1.259, 6.294, -1.78], [1.259, 1.259, -1.78], [1.259, 3.777, -1.78], [3.777, 6.294, -1.78], [3.777, 1.259, -1.78], [3.777, 3.777, -1.78], [6.294, 6.294, -1.78], [6.294, 1.259, -1.78], [6.294, 3.777, -1.78], [1.259, 7.553, -0.89], [1.259, 2.518, -0.89], [1.259, 5.036, -0.89], [3.777, 7.553, -0.89], [3.777, 2.518, -0.89], [3.777, 5.036, -0.89], [6.294, 7.553, -0.89], [6.294, 2.518, -0.89], [6.294, 5.036, -0.89], [2.518, 5.036, 0.0], [2.518, 0.0, 0.0], [2.518, 2.518, 0.0], [5.036, 5.036, 0.0], [5.036, 0.0, 0.0], [5.036, 2.518, 0.0], [7.553, 5.036, 0.0], [7.553, 0.0, 0.0], [7.553, 2.518, 0.0], [2.518, 6.294, 0.89], [2.518, 1.259, 0.89], [2.518, 3.777, 0.89], [5.036, 6.294, 0.89], [5.036, 1.259, 0.89], [5.036, 3.777, 0.89], [7.553, 6.294, 0.89], [7.553, 1.259, 0.89], [7.553, 3.777, 0.89], [3.777, 3.777, 1.78], [3.777, 6.294, 1.78], [3.777, 1.259, 1.78], [6.294, 3.777, 1.78], [6.294, 6.294, 1.78], [6.294, 1.259, 1.78], [1.259, 3.777, 1.78], [1.259, 6.294, 1.78], [1.259, 1.259, 1.78], [3.777, 5.036, 2.67], [3.777, 7.553, 2.67], [3.777, 2.518, 2.67], [6.294, 5.036, 2.67], [6.294, 7.553, 2.67], [6.294, 2.518, 2.67], [1.259, 5.036, 2.67], [1.259, 7.553, 2.67], [1.259, 2.518, 2.67], [5.036, 2.518, 3.561], [5.036, 5.036, 3.561], [5.036, 0.0, 3.561], [7.553, 2.518, 3.561], [7.553, 5.036, 3.561], [7.553, 0.0, 3.561], [2.518, 2.518, 3.561], [2.518, 5.036, 3.561], [2.518, 0.0, 3.561], [7.559, 1.262, 4.444], [7.551, 6.291, 4.446], [2.517, 6.288, 4.443], [5.03, 1.261, 4.448], [5.03, 6.292, 4.445], [2.512, 3.78, 4.45], [2.513, 1.263, 4.445], [-0.004, 3.776, 4.451], [5.029, 3.777, 4.453], [6.289, 3.776, 5.338], [6.29, 6.292, 5.328], [6.296, 1.263, 5.325], [1.261, 1.266, 5.339], [3.77, 1.269, 5.337], [1.259, 6.293, 5.332], [3.771, 6.296, 5.336], [1.255, 3.778, 5.342], [3.771, 3.783, 5.343], [6.291, 0.0, 6.198], [1.257, -0.001, 6.206], [6.291, 5.033, 6.229], [3.769, 7.558, 6.214], [1.256, 5.035, 6.234], [6.287, 2.522, 6.232], [3.773, 5.038, 6.239], [3.768, 2.528, 6.237], [1.254, 2.526, 6.236], [7.552, -0.0, 7.067], [5.029, 0.004, 7.078], [2.511, 7.557, 7.102], [5.043, 5.036, 7.126], [2.514, 5.036, 7.128], [7.543, 5.035, 7.122], [7.54, 2.523, 7.126], [5.034, 2.518, 7.127], [2.512, 2.524, 7.13], [-0.007, 6.325, 7.981], [5.073, 6.33, 7.994], [7.546, 1.231, 7.981], [2.484, 6.301, 8.002], [5.03, 1.239, 8.0], [2.503, 1.256, 8.006], [2.537, 3.78, 8.044], [5.031, 3.77, 8.048], [-0.011, 3.78, 8.066], [6.309, 6.414, 8.799], [6.288, 1.159, 8.798], [1.233, 1.238, 8.797], [1.233, 6.31, 8.794], [3.766, 1.241, 8.818], [3.787, 3.766, 8.856], [3.812, 6.304, 8.891], [1.262, 3.782, 8.942], [6.289, 3.757, 8.959], [1.115, 5.229, 10.173], [4.006, 4.89, 10.177], [3.704, 0.141, 10.193], [1.06, 2.178, 10.27], [6.325, 2.201, 10.461], [6.296, 5.38, 10.491], [2.789, 1.786, 11.729], [2.664, 5.799, 11.758], [0.295, 0.066, 11.909], [0.429, 3.842, 12.014], [5.018, 7.55, 12.02], [4.824, 3.867, 12.24], [6.251, 1.945, 12.896], [6.308, 5.699, 12.949], [2.585, 3.819, 13.204], [2.433, 0.086, 13.277], [0.975, 1.939, 13.827], [0.963, 5.759, 13.888], [4.131, 1.924, 14.231], [4.085, 5.797, 14.237], [6.584, 3.819, 14.526], [6.55, 0.082, 14.457], [2.146, 3.844, 15.485], [2.164, 0.082, 15.57], [4.501, 3.849, 15.696], [4.534, 0.077, 15.748], [0.658, 1.97, 16.118], [0.674, 5.73, 16.177], [5.87, 1.954, 16.482], [5.858, 5.736, 16.429], [2.599, 1.973, 17.538], [2.608, 5.722, 17.546], [0.27, 3.829, 17.652], [0.271, 0.091, 17.663], [4.55, 3.828, 18.027], [4.534, 0.087, 18.056]]}, "structure_relaxed_in_r2scan": {"lattice_angstrom": [[7.553, 0.0, 0.0], [0.0, 7.553, 0.0], [1.27, 0.601, 31.204]], "species": ["Si", "Si", "Si", "Si", "Rh", "Rh", "Rh", "Rh", "Rh", "Rh", "Rh", "Rh", "Si", "Si", "Si", "Si", "N", "N", "N", "N", "N", "N", "N", "N", "N", "C", "C", "C", "C", "C", "C", "C", "C", "C", "C", "C", "C", "C", "C", "C", "C", "C", "C", "C", "C", "C", "C", "C", "C", "C", "C", "C", "C", "C", "C", "C", "C", "C", "C", "C", "C", "C", "C", "C", "C", "C", "C", "C", "C", "C", "C", "C", "C", "C", "C", "C", "C", "C", "C", "C", "C", "C", "C", "C", "C", "C", "C", "C", "C", "C", "C", "C", "C", "C", "C", "C", "C", "C", "C", "C", "C", "C", "C", "C", "C", "C", "C", "C", "C", "C", "C", "C", "C", "C", "C", "C", "C", "C", "C", "C", "C", "C", "C", "C", "C", "C", "C", "C", "C", "C", "C", "C", "C", "C", "C", "C", "C", "C", "C", "C", "C", "C", "C", "C", "C", "C", "C", "C", "C", "C", "C", "C", "C", "C", "C", "C", "C", "C", "C", "C", "C", "C", "C", "C", "C", "C", "C", "C", "C", "C", "C", "C", "C", "C", "C", "C", "C", "C", "C", "C", "C", "C", "C", "C", "C", "C", "C", "N", "N", "N", "N", "N", "N", "N", "N", "N", "Si", "Si", "Si", "Si", "Rh", "Rh", "Rh", "Rh", "Rh", "Rh", "Rh", "Rh", "Si", "Si", "Si", "Si", "Rh", "Rh", "Rh", "Rh", "Rh", "Rh", "Rh", "Rh", "Si", "Si", "Si", "Si", "Rh", "Rh", "Rh", "Rh", "Rh", "Rh", "Rh", "Rh"], "cartesian_positions_angstrom": [[4.98, 5.038, -12.486], [4.945, 1.255, -12.378], [1.165, 6.956, -12.029], [1.166, 3.115, -12.006], [7.255, 1.258, -11.262], [7.243, 5.034, -11.304], [2.869, 5.032, -11.183], [2.75, 1.265, -11.122], [5.058, 3.195, -11.004], [5.057, 6.874, -11.001], [1.257, 6.643, -9.627], [1.256, 3.429, -9.62], [3.593, 3.516, -9.309], [3.594, 6.548, -9.308], [6.503, 6.561, -9.31], [6.501, 3.512, -9.309], [1.267, 5.036, -8.052], [6.315, 5.035, -8.073], [3.77, 5.032, -8.065], [1.263, 0.145, -7.915], [1.259, 2.379, -7.908], [3.767, 0.02, -7.905], [3.767, 2.493, -7.902], [6.313, 2.5, -7.902], [6.314, 0.022, -7.904], [2.5, 5.035, -7.179], [5.04, 5.038, -7.177], [0.029, 5.034, -7.186], [5.042, 2.506, -7.117], [5.042, 0.016, -7.119], [2.523, 0.036, -7.102], [2.522, 2.479, -7.102], [0.004, 0.034, -7.103], [7.553, 2.482, -7.096], [5.038, 3.783, -6.246], [0.013, 3.783, -6.244], [5.04, 6.292, -6.248], [2.503, 3.777, -6.249], [2.509, 6.292, -6.248], [0.013, 6.289, -6.249], [5.032, 1.259, -6.216], [2.526, 1.258, -6.184], [7.546, 1.256, -6.184], [1.261, 3.785, -5.342], [3.769, 3.784, -5.355], [6.301, 6.289, -5.354], [6.3, 3.784, -5.35], [3.776, 6.285, -5.356], [1.261, 6.285, -5.349], [6.286, 1.258, -5.322], [3.783, 1.259, -5.321], [1.259, 1.257, -5.318], [3.772, 5.036, -4.455], [6.297, 5.037, -4.456], [6.291, 2.521, -4.448], [1.259, 2.518, -4.445], [1.26, 5.036, -4.449], [3.78, -0.006, -4.449], [3.78, 2.522, -4.448], [1.258, 7.549, -4.445], [6.292, 7.549, -4.447], [0.0, 0.0, -3.561], [0.0, 2.518, -3.561], [0.0, 5.036, -3.561], [2.518, 0.0, -3.561], [2.518, 2.518, -3.561], [2.518, 5.036, -3.561], [5.036, 0.0, -3.561], [5.036, 2.518, -3.561], [5.036, 5.036, -3.561], [0.0, 1.259, -2.67], [0.0, 3.777, -2.67], [0.0, 6.294, -2.67], [2.518, 1.259, -2.67], [2.518, 3.777, -2.67], [2.518, 6.294, -2.67], [5.036, 1.259, -2.67], [5.036, 3.777, -2.67], [5.036, 6.294, -2.67], [1.259, 6.294, -1.78], [1.259, 1.259, -1.78], [1.259, 3.777, -1.78], [3.777, 6.294, -1.78], [3.777, 1.259, -1.78], [3.777, 3.777, -1.78], [6.294, 6.294, -1.78], [6.294, 1.259, -1.78], [6.294, 3.777, -1.78], [1.259, 7.553, -0.89], [1.259, 2.518, -0.89], [1.259, 5.036, -0.89], [3.777, 7.553, -0.89], [3.777, 2.518, -0.89], [3.777, 5.036, -0.89], [6.294, 7.553, -0.89], [6.294, 2.518, -0.89], [6.294, 5.036, -0.89], [2.518, 5.036, 0.0], [2.518, 0.0, 0.0], [2.518, 2.518, 0.0], [5.036, 5.036, 0.0], [5.036, 0.0, 0.0], [5.036, 2.518, 0.0], [7.553, 5.036, 0.0], [7.553, 0.0, 0.0], [7.553, 2.518, 0.0], [2.518, 6.294, 0.89], [2.518, 1.259, 0.89], [2.518, 3.777, 0.89], [5.036, 6.294, 0.89], [5.036, 1.259, 0.89], [5.036, 3.777, 0.89], [7.553, 6.294, 0.89], [7.553, 1.259, 0.89], [7.553, 3.777, 0.89], [3.777, 3.777, 1.78], [3.777, 6.294, 1.78], [3.777, 1.259, 1.78], [6.294, 3.777, 1.78], [6.294, 6.294, 1.78], [6.294, 1.259, 1.78], [1.259, 3.777, 1.78], [1.259, 6.294, 1.78], [1.259, 1.259, 1.78], [3.777, 5.036, 2.67], [3.777, 7.553, 2.67], [3.777, 2.518, 2.67], [6.294, 5.036, 2.67], [6.294, 7.553, 2.67], [6.294, 2.518, 2.67], [1.259, 5.036, 2.67], [1.259, 7.553, 2.67], [1.259, 2.518, 2.67], [5.036, 2.518, 3.561], [5.036, 5.036, 3.561], [5.036, 0.0, 3.561], [7.553, 2.518, 3.561], [7.553, 5.036, 3.561], [7.553, 0.0, 3.561], [2.518, 2.518, 3.561], [2.518, 5.036, 3.561], [2.518, 0.0, 3.561], [7.556, 1.26, 4.45], [7.555, 6.29, 4.45], [2.517, 6.289, 4.45], [5.031, 1.261, 4.451], [5.034, 6.288, 4.452], [2.516, 3.777, 4.456], [2.517, 1.264, 4.448], [0.0, 3.78, 4.454], [5.036, 3.78, 4.452], [6.292, 3.784, 5.344], [6.295, 6.296, 5.336], [6.295, 1.264, 5.332], [1.264, 1.263, 5.338], [3.77, 1.262, 5.34], [1.259, 6.292, 5.344], [3.774, 6.291, 5.346], [1.258, 3.779, 5.351], [3.778, 3.778, 5.344], [6.296, 0.002, 6.211], [1.262, -0.0, 6.219], [6.293, 5.039, 6.243], [3.77, 7.551, 6.223], [1.259, 5.034, 6.25], [6.291, 2.526, 6.23], [3.779, 5.03, 6.246], [3.775, 2.526, 6.234], [1.259, 2.524, 6.243], [7.557, 0.0, 7.079], [5.033, 0.003, 7.09], [2.515, 7.555, 7.115], [5.042, 5.04, 7.139], [2.522, 5.036, 7.143], [7.544, 5.031, 7.138], [7.541, 2.521, 7.127], [5.038, 2.528, 7.12], [2.522, 2.531, 7.134], [-0.002, 6.326, 7.992], [5.072, 6.329, 8.006], [7.555, 1.228, 7.984], [2.494, 6.306, 8.024], [5.038, 1.253, 7.981], [2.511, 1.263, 7.996], [2.543, 3.78, 8.056], [5.036, 3.769, 8.047], [-0.019, 3.766, 8.066], [6.308, 6.412, 8.808], [6.294, 1.151, 8.787], [1.242, 1.25, 8.787], [1.239, 6.309, 8.797], [3.788, 1.267, 8.791], [3.794, 3.776, 8.855], [3.804, 6.327, 8.922], [1.255, 3.769, 8.948], [6.286, 3.748, 8.942], [1.094, 5.231, 10.186], [4.008, 4.916, 10.18], [3.766, 0.265, 10.208], [1.066, 2.211, 10.243], [6.325, 2.156, 10.482], [6.311, 5.312, 10.5], [2.696, 1.678, 11.799], [2.634, 5.656, 11.812], [0.284, -0.07, 11.992], [0.497, 3.745, 12.081], [4.94, 7.468, 12.087], [4.839, 3.787, 12.267], [6.312, 1.856, 12.879], [6.363, 5.591, 12.929], [2.605, 3.717, 13.284], [2.521, -0.037, 13.365], [0.999, 1.798, 13.95], [1.006, 5.674, 13.986], [4.158, 1.847, 14.235], [4.104, 5.684, 14.268], [6.598, 3.728, 14.501], [6.544, -0.027, 14.42], [2.178, 3.751, 15.599], [2.222, -0.02, 15.685], [4.541, 3.736, 15.746], [4.571, -0.008, 15.774], [0.738, 1.862, 16.249], [0.724, 5.639, 16.281], [5.955, 1.857, 16.478], [5.913, 5.642, 16.434], [2.65, 1.883, 17.684], [2.621, 5.612, 17.705], [0.287, 3.755, 17.776], [0.302, -0.028, 17.793], [4.655, 3.728, 18.074], [4.64, -0.007, 18.088]]}}], "notes_on_the_results": {"notes": ["the search could add or remove atoms at the chemical potentials given, as if from a reservoir, and the interface energy includes what that gained; had the two crystals been their only source, with pure elements left over, the same cells would give 4.22 J/m², or less if those elements reacted in turn"]}, "run_times": ["structure search with the learned potential PET-MAD (232 atoms): 1,142 s on 16 vCPUs (AMD EPYC).", "r²SCAN relaxation in our DFT code (232 atoms): 239 s on 16 vCPUs (Intel Xeon).", "r²SCAN single point in our DFT code (232 atoms): 1,301 s on 16 vCPUs (Intel Xeon)."]}